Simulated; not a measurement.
{"formula": "SiC", "space_group": "P6_3mc", "property": "point defect", "of": {"defect": "interstitial P"}, "method": {"name": "HSE06 supercell at one k-point, with the atoms relaxed from where r²SCAN left them after a search in PBEsol, and corrected for its size, with r²SCAN's changes of energy in a larger supercell of 184 atoms", "program": "VASP 6.6.1, with our DFT code for the band gap and the permittivities, and pydefect 0.10.1 for the correction", "known_error": "This sort of defect wasn't checked systematically, but donors' levels deeper than 0.1 eV were 0.3 eV from measured ones on average, and anion vacancies' 0.5 eV; those tests had no larger supercell and no relaxation in the hybrid. This method failed a later check on impurities of many sorts, though it would have passed without the cases in Ge. It missed 11 of 52 measured levels, and we allowed at most a fifth. With each missed one put at a band edge, it was off by 17% of the gap on average, and a guess of mid-gap by 24%. That leaves out 54 more, which it hadn't settled or hadn't been run for. Of the 33 in hosts other than Ge it missed 2, and was off by 9%, against that guess's 24%."}, "notes": ["Charges from +3 to −3 were calculated, in a supercell of 96 atoms whose images lie 10.1 Å apart. There, at one mean-value k-point, away from Γ, VASP relaxed 39 defect structures with PBEsol, and then, with r²SCAN, the best at each charge that the defect held. A relaxation stops, often at its first step in the second functional, once it is predicted to gain under 4 meV more in the first or 8 meV in the second, and that gain is counted. One that runs out of steps may have up to 50 meV left. The size correction (after Kumagai and Oba) uses a static permittivity of 9.8 to 10.4 by axis.", "The search stops at a charge of +3, though the defect has more electrons to lose. So a level may be missing where the Fermi level is low.", "Each charge's spin was chosen at a k-point that splits degenerate levels, and in PBEsol unless another came close there, so a higher one may be the true one. Only its likeliest places were calculated, so a lower one may have been missed. Only the nearest neighbours are listed, so longer bonds may be left out.", "The remaining notes are on the crystal's structure and ground state.", "A crystal with this formula and space group has been made, but this one began from another, predicted structure, and needn't have the same arrangement of atoms.", "The gap in r²SCAN is typically 20 to 30% too narrow, by our tests."], "caution": "Some of these results are doubtful; see the notes after them.", "values": {"host_band_gap_eV": 3.14, "stable_charges": [3, 1, -1], "further_charges_may_be_stable": true, "transition_levels": [{"charges": "+3/+1", "above_valence_band_eV": 1.03, "below_conduction_band_eV": 2.11}, {"charges": "+1/-1", "above_valence_band_eV": 2.21, "below_conduction_band_eV": 0.93}]}, "structure": {"cell": {"a": 3.078, "c": 10.076}, "sites": [["Si", "2a", 0, 0, 0], ["Si", "2b", "1/3", "2/3", 0.2501], ["C", "2a", 0, 0, 0.1874], ["C", "2b", "1/3", "2/3", 0.4381]], "relaxed_in": "r²SCAN", "starting_structure": "a calculated one from the Alexandria database"}, "ground_state": {"method": "r²SCAN", "program": "our DFT code", "energy_above_hull_meV_per_atom": 0, "magnetic_order": "none"}, "notes_on_the_results": {"notes": ["VASP then relaxed the perfect cell and seven of the defect's structures in HSE06, on the same lattice. The perfect cell's atoms hardly moved. The valence-band top is the perfect cell's highest level, moved by r²SCAN's step from its k-point to the true top, and the gap of 3.1 eV is HSE06's by our DFT code.", "With r²SCAN, VASP also relaxed the states that are stable or nearly so in a larger supercell, of 184 atoms whose images lie 13.0 Å apart, and corrected them likewise. That changed their energies by −0.20 eV at +3, −0.08 eV at +2, −0.07 eV at +1, −0.08 eV at 0 and −0.15 eV at −1. HSE06 wasn't run in that cell, and its energies at those charges are given the same changes.", "As the Fermi level rises through the gap, the defect's charge goes from +3 to +1, then −1. (+3/+1) lies 1.03 eV above the valence-band top and 2.11 eV below the conduction-band bottom. It takes more than one electron at once (negative U), and there the charge +2 lies 0.66 eV higher. (+1/−1) lies 2.21 eV above the valence-band top and 0.93 eV below the conduction-band bottom. It takes more than one electron at once, but there the charge 0 lies 0.05 eV higher, so near that a negative U isn't shown.", "Counting from the valence-band top, the study from r²SCAN's energies, in the same gap, has (+3/+1) at 1.10 eV; (+1/−1) at 2.29 eV.", "At a charge of −1, it has 1 C at 1.75 Å and 1 Si at 1.99 Å. At a charge of +1, it has 2 C at 1.79 Å and 1 Si at 2.03 Å, and one Si atom has moved 1.2 Å away from it. At a charge of +3, it has 3 C at 1.81 Å.", "The defect's own relaxation in HSE06 gained 0.01 eV at +3, 0.01 eV at +2, 0.02 eV at +1, 0.02 eV at 0, 0.02 eV at −1, 0.01 eV at −2 and 0.02 eV at −3.", "The following capture's numbers are only for information, and aren't settled, since one of its two states isn't counted as stable. At a charge of −1 the defect can capture a hole from the valence-band top, which frees 2.15 eV. The atoms then move, by 1.2 amu^½ Å in mass-weighted distance, and give 0.47 eV to phonons, so the emission peaks at 1.68 eV. Of that relaxation, 0.10 eV is the correction for the cell's size, mostly for the ions' polarisation beyond it. The motion and its forces are only those within the cell. By the forces that set off that motion, the phonons' mean energy is 76 meV, and so the Huang–Rhys factor is 6.2. That makes the band 0.45 eV wide at half its height in the cold, and 0.47 eV at 300 K. The two states' parabolas cross 1.5 eV up, which is the classical barrier to capture without light. Any error in HSE06's gap passes into these energies. This capture is at the level (0/−1), 2.15 eV above the valence-band top and 0.99 eV below the conduction-band bottom. That isn't among the levels above, since the state at a charge of 0 misses being stable by 0.05 eV where it comes nearest. In that state, with one unpaired electron and 43% of the atoms' spin on one P, it has 1 C at 1.72 Å and 1 Si at 2.02 Å.", "HSE06 often makes so wide a gap too narrow, by a few tenths of an eV or, in the widest, by over 2 eV, so levels may lie further from one edge or both than is given, and one just inside the true gap may be missed.", "The functionals r²SCAN, HSE06 and DD-RSH-CAM agree that this defect can turn positive (a donor level) or negative (an acceptor level), and that it is stable at a charge of +3, +1 and −1. A level counts here however deep it is, and needn't dope the crystal. Further charges may be stable in each. Of the levels that can be compared, (+1/−1) differs most: r²SCAN, HSE06 and DD-RSH-CAM put it 73%, 70% and 70% of the way up their gaps, and differ by 3% of the gap. These results aren't independent: each hybrid starts from r²SCAN's structures and spins and tries no other charge, and r²SCAN takes HSE06's band edges.", "Across a series of dopants between the atoms in this crystal, r²SCAN, HSE06 and DD-RSH-CAM mostly agree on the trend of the levels that all three give as values. Among 19 dopants, 210 pairs of those levels have the same charges and lie at least 5% of the gap apart in some functional, and all three put 181 of these pairs in the same order. That leaves out any level that one of them doesn't settle, on which they may agree less. On whether a dopant can turn positive, negative, both or neither anywhere in the gap, they agree for 19 of the 19 whose stable charges all three give."]}, "run_times": {"this_property": ["Our DFT code, r²SCAN single point (8 atoms, 192 k-points): 10 s on 4 vCPUs (Intel Xeon).", "Our DFT code, HSE06 single point with band energies (8 atoms, 192 k-points, bands at 2 k-points): 10 s on 16 vCPUs (Intel Xeon).", "Our DFT code, r²SCAN single point with band energies (8 atoms, 300 k-points, bands at 4 k-points): 7 s on 4 vCPUs (Intel Xeon).", "Our DFT code, r²SCAN DFPT Γ-point phonons, permittivity and Born charges with their ground state (8 atoms, 192 k-points, further k-points of its own for the field's response): 13 s on 16 vCPUs (Intel Xeon).", "pydefect, finite-size charge corrections, 54 runs: 2 to 4 s each on 4 vCPUs (AMD EPYC), summing to 2.4 min.", "Its runs, timed or not, include those on the perfect crystal, and the semilocal search for the defect's structures."]}}